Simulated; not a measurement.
{"formula": "SrMg2Zn4", "space_group": "I4/mmm", "property": "orbital make-up of the electronic states", "method": {"name": "r²SCAN, with Löwdin's projections of the states", "program": "our DFT code", "known_error": "In our tests on 61 crystals, our DFT code and VASP agreed within 0.05 eV on a centre and 1 point on a share nine times in ten, but another choice of orbitals often changes a share by 10 to 60% of itself, and typically moves a centre by 0.1 eV, or by 0.3 for an early metal's d and 0.7 for a metal's p."}, "notes": ["Our DFT code projects the states on free atoms' orbitals, made orthogonal by Löwdin's method, and our own script averages over energy, so counts and shares are approximate.", "A shell's centre is the mean energy of the middle 80% of its filled states, over all its element's atoms, and its marks are the means around their 10% and 90% points. Its count includes its share of the bonds, so a formally empty shell has one too.", "In our tests against measurement (in arXiv:1505.05245 and arXiv:2007.11150), r²SCAN put the d states of Zn and Cd 1.6 to 3.2 eV too high.", "Energies are from the Fermi level, and states are counted down to −17 eV. A shell may have gaps between its marks, so its centre is a mean and needn't be a level. Weight in a distant band can pull a mark far out, and the centre too.", "Densities of states are of both spins, and are converged to about 5%, except beside narrow peaks and in dips. Those at the Fermi level are averaged over about 0.1 eV, so beside a steep edge they take in its tail.", "The empty d shell of Sr is projected on for the shares, and not for the counts.", "The d shell of Sr is wide enough to take in part of the neighbours' states, so its weight at the Fermi level can be too high."], "caution": "Some of these results are doubtful; see the notes after them.", "structure": {"cell": {"a": 6.975, "c": 5.714}, "sites": [["Sr", "2a", 0, 0, 0], ["Mg", "4d", 0, 0.5, 0.25], ["Zn", "8h", 0.3183, 0.3183, 0]], "relaxed_in": "r²SCAN", "starting_structure": "a calculated one from the Open Quantum Materials Database"}, "values": {"filled_shells": {"Zn 3d": {"electrons_per_atom": 10.0, "centre_eV": -7.58, "lower_mark_eV": -8.0, "upper_mark_eV": -7.2}}, "states_at_the_fermi_level_per_eV_per_atom": 0.23, "mean_states_per_eV_per_atom_in_ranges_from_the_fermi_level": {"−1.5 to 0 eV": 0.36, "−0.3 to 0 eV": 0.25, "0 to 0.3 eV": 0.23, "0 to 1.5 eV": 0.38}, "shares_at_the_fermi_level_percent": {"Sr 4d": 23, "Zn 3d": 1, "the rest": 76}, "states_at_the_fermi_level_per_eV_per_atom_of_its_element": {"Sr 4d": 0.37, "Zn 3d": 0.003}}, "ground_state": {"method": "r²SCAN", "program": "our DFT code", "energy_above_hull_meV_per_atom": 4, "magnetic_order": "none"}, "notes_on_the_results": {"notes": ["Within 1.5 eV of the Fermi level the density of states, per eV and atom and averaged over about 0.1 eV, is highest (0.54) at +1.45 eV. Within 1.5 eV of the Fermi level it is lowest (0.23) at the Fermi level.", "The rest of the states lies in shells that aren't named, such as most elements' outer s, or in no orbital, as between the atoms. At the Fermi level it is so large that the named shells are a poor description. Most metals' empty p shells aren't projected on, so their neighbours' counts and shares take in part of that weight."]}, "run_times": {"this_property": ["Our DFT code, r²SCAN single point with density of states, 2 runs (7 atoms, 8×8×8 k-mesh, 15×15×15 k-mesh for the density of states): 12 to 15 s each on 16 vCPUs (AMD EPYC).", "Of these, the runs added for the analysis of the shells (methods run: r²SCAN) used 3.2 vCPU-minutes.", "Of these, the runs added for the analysis of the Fermi level (methods run: r²SCAN) used 4.0 vCPU-minutes.", "A calculation may also rest on runs that weren't added for it."]}}